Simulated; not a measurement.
{"formula": "Na5MnO4", "space_group": "Pmn2_1", "property": "band gap", "method": {"name": "HSE06, without phonons or spin–orbit coupling", "program": "dft", "known_error": "In our tests on 44 magnetic insulators of 3d metals, HSE06 missed the measured gap, mostly an edge of absorption, by 0.7 eV on average, and was usually too wide."}, "notes": ["Whether the gap is direct is judged in the zone of the magnetic cell, which is twice as large as the crystal's primitive cell and folds its bands.", "Excitations within a partly filled d shell can absorb light far below this gap.", "The remaining notes are on the crystal's structure and ground state.", "r²SCAN+U can choose the wrong magnetic order, or give one to a crystal that really has none."], "structure": {"cell": {"a": 7.74, "b": 5.981, "c": 5.775}, "sites": [["Na", "2a", 0, 0.1779, 0], ["Na", "4b", 0.1781, 0.5715, 0.3024], ["Na", "4b", 0.1988, 0.1063, 0.4922], ["Mn", "2a", 0, 0.6728, 0.7441], ["O", "2a", 0, 0.3744, 0.6226], ["O", "2a", 0, 0.7865, 0.0504], ["O", "4b", 0.2253, 0.7567, 0.6446]], "relaxed_in": "r²SCAN+U (U = 1.7 eV on Mn)", "starting_structure": "a calculated one from the Materials Project"}, "values": {"band_gap_eV": 3.04, "gap_type": "direct", "least_direct_gap_eV": 3.04, "sizes_of_the_largest_moments_within_atomic_spheres_μB": {"Mn": 3.17}}, "ground_state": {"method": "r²SCAN+U", "program": "dft", "energy_above_hull_meV_per_atom": 21, "band_gap_eV": 1.88, "magnetic_order": "antiferromagnetic"}, "run_times": {"this_property": ["HSE06 single point with band energies (40 atoms, 18 k-points, bands at 7 k-points, spin-polarised): 1.9 min on 32 vCPUs (AMD EPYC)."]}}